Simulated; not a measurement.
{"formula": "RbCu2SbBr6", "space_group": "R-3", "property": "band gap", "method": {"name": "HSE06, without phonons or spin–orbit coupling, but for the values that name the coupling", "program": "dft", "known_error": "In our tests on 80 compounds of Cu or Ag, HSE06 missed the measured gap by 0.35 eV on average, and was usually too narrow."}, "notes": ["The change that spin–orbit coupling makes to the gap is from HSE06 made self-consistent with it.", "Coordinates of k are in the reciprocal axes of the conventional cell.", "The remaining notes are on the crystal's structure and ground state.", "r²SCAN binds monovalent Cu in halides too weakly against divalent Cu and the metal, by 0.3 to 0.5 eV for each Cu atom in our tests against measurement. So it makes the real CuCl, CuBr and CuI unstable, and halides with less Cu too stable."], "structure": {"cell": {"a": 7.096, "c": 23.496}, "sites": [["Rb", "3a", 0, 0, 0], ["Cu", "6c", 0, 0, 0.2258], ["Sb", "3b", 0, 0, 0.5], ["Br", "18f", 0.0013, 0.3452, 0.0982]], "relaxed_in": "r²SCAN+rVV10", "starting_structure": "a calculated one from the Alexandria database"}, "values": {"band_gap_eV": 3.0, "gap_type": "indirect", "valence_top_at": "zone-boundary point k = (0.5, 0, 0.5)", "conduction_bottom_at": "zone-boundary point k = (0, 0, 1.5)", "least_direct_gap_eV": 3.19, "least_direct_gap_at": "zone-boundary point k = (0, 0, 1.5)", "band_gap_with_spin_orbit_eV": 2.87, "least_direct_gap_with_spin_orbit_eV": 3.01}, "ground_state": {"method": "r²SCAN+rVV10", "program": "dft", "energy_above_hull_meV_per_atom": 89, "band_gap_eV": 2.02, "band_gap_with_spin_orbit_eV": 1.91, "magnetic_order": "none"}, "run_times": {"this_property": ["HSE06 single point with band energies, 2 runs (10 atoms): 22 s (32 k-points, bands at 2 k-points) and 29 s (16 k-points, bands at 3 k-points) on 16 vCPUs.", "HSE06+SOC single point with band energies (10 atoms, 16 k-points, bands at 3 k-points): 4.0 min on 16 vCPUs (Intel Xeon).", "Together these used 77 vCPU-minutes."]}}